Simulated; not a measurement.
{"formula": "Cs3KW2S8", "space_group": "P-3m1", "property": "relaxed structure and formation energy", "method": {"name": "r²SCAN+rVV10", "program": "dft"}, "notes": ["The values with spin–orbit coupling rest on a further run, with no atom moved. All the others leave it out.", "The hull is built from a list of measured and predicted phases of these elements, in the same method. Most of those were relaxed by a learned potential and then loosely by DFT, which in a few left the potential's cell as it was.", "In our tests the cohesive energies of 22 transition metals missed by 0.4 eV per atom on average, and a compound carries its elements' errors in proportion.", "A label such as Cs1 counts that element's sites, in the structure's order.", "The formation energy is relative to bcc Cs, bcc K, bcc W and orthorhombic S₈.", "Our list of phases has no other structure of this formula, so none was compared.", "The gap in r²SCAN+rVV10 is typically 20 to 30% too narrow, by our tests."], "values": {"formation_energy_eV_per_atom": -1.156, "energy_above_hull_meV_per_atom": 43, "cohesive_energy_eV_per_atom": 4.35, "band_gap_eV": 2.42, "gap_is_direct": true, "least_direct_gap_eV": 2.42, "density_g_per_cm3": 3.79, "volume_Å3_per_atom": 33.22, "magnetic_order": "none", "formation_energy_with_spin_orbit_eV_per_atom": -1.148, "band_gap_with_spin_orbit_eV": 2.4, "least_direct_gap_with_spin_orbit_eV": 2.4, "dimensions_of_bonding": 3, "is_polar": false, "nearest_neighbours_Å": {"W–S": 2.16, "K–S": 3.02, "Cs–S": 3.47}, "neighbours": {"Cs1": "12 S (6 at 3.61 and 6 at 4.26 Å)", "Cs2": "10 S (1 at 3.47, 6 at 3.75 and 3 at 4.03 Å)", "K": "6 S at 3.02 Å [KS₆ octahedron, angles 78 to 102°]", "W": "4 S (1 at 2.16 and 3 at 2.20 Å) [WS₄ tetrahedron]", "S1": "1 W at 2.16 Å and 4 Cs (1 at 3.47 and 3 at 4.26 Å)", "S2": "1 W at 2.20 Å, 1 K at 3.02 Å and 4 Cs (1 at 3.61, 2 at 3.75 and 1 at 4.03 Å)"}, "lowest_mixture_of_other_formulas": [{"formula": "Cs2WS4", "space_group": "Pnma", "share_of_atoms": 0.5, "formation_energy_eV_per_atom": -1.219, "structure_is_from": "the Materials Project"}, {"formula": "CsKWS4", "space_group": "P2_1/m", "share_of_atoms": 0.5, "formation_energy_eV_per_atom": -1.18, "structure_is_from": "Alexandria"}], "energy_above_that_mixture_meV_per_atom": 43}, "structure": {"cell": {"a": 7.376, "c": 9.871}, "sites": [["Cs", "1a", 0, 0, 0], ["Cs", "2d", "1/3", "2/3", 0.3583], ["K", "1b", 0, 0, 0.5], ["W", "2d", "1/3", "2/3", 0.7874], ["S", "2d", "1/3", "2/3", 1.0066], ["S", "6i", 0.1722, 0.8278, 0.7096]], "relaxed_in": "r²SCAN+rVV10", "before_relaxation": {"source": "a calculated one from the Alexandria database", "space_group": "P-3m1", "cell": {"a": 7.623, "c": 10.17}, "sites": [["Cs", "1a", 0, 0, 0], ["Cs", "2d", "1/3", "2/3", 0.3417], ["K", "1b", 0, 0, 0.5], ["W", "2d", "1/3", "2/3", 0.7777], ["S", "2d", "1/3", "2/3", 0.9921], ["S", "6i", 0.1755, 0.8245, 0.7041]]}}, "notes_on_the_results": {"notes": ["DFT reaches this structure both by itself and after a learned potential has taken the relaxation's first steps. No distortion of lower symmetry was looked for, except any that an order of spins or orbitals brings, so the crystal may be unstable against one.", "No moments survive from a start with parallel spins.", "The band gap is direct, at M. The valence bands are as high at Γ, to within 0.01 eV."], "on_the_method": {"known_error": "On compounds with a large volume per atom in our tests, it missed measured formation enthalpies by 0.06 eV per atom and volumes by 1.7% on average. Its competing phases and elements may have used any of our builds. Put on one zero, their energies agreed within 0.13 meV per atom in nine of ten, but about one magnetic run in fifty ended in another state."}}, "run_times": {"relaxation_and_ground_state": ["The learned potential PET-MAD, first guess at the structure, which DFT may not use (14 atoms): 8 s on 4 vCPUs (AMD EPYC).", "r²SCAN+rVV10 single point, 4 runs (14 atoms): from 9 s (18 k-points) to 33 s (18 k-points, spin-polarised) on 4 vCPUs (Intel Xeon), summing to 85 s.", "r²SCAN+rVV10 relaxation, 2 runs (14 atoms, 18 k-points, 6 steps): 25 to 31 s each on 4 vCPUs (Intel Xeon).", "r²SCAN+rVV10 single point with band energies (14 atoms, 18 k-points, bands at 25 k-points): 10 s on 16 vCPUs (Intel Xeon).", "r²SCAN+rVV10 single point with band energies (14 atoms, 18 k-points, bands at 19 k-points): 18 s on 4 vCPUs (Intel Xeon).", "r²SCAN+rVV10+SOC single point with band energies (14 atoms, 18 k-points, bands at 9 k-points): 11 s on 16 vCPUs (Intel Xeon).", "Together these used 17 vCPU-minutes."]}}